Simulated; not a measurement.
{"step": "Si2H6* → 2 SiH3*", "covered_by": "Cl*, 6 in the cell, or 5.9 a nm²", "face": "Ru(0001)", "about": "Part of a network of reactions for the thermal atomic layer deposition of Ru on itself. The slab was cut from the crystal at rev-vdW-DF2's lattice (a = 2.711, c = 4.276 Å), and is 6.4 Å thick, with its lowest 50% of atoms held. In rev-vdW-DF2's tests of this slab with Cl, CO and an adatom, a finer k-mesh than the energies' moved an energy of adsorption by up to 0.01 eV (0.5%), a wider cell (where the site was the same) by 0.01 eV (0.6%), and more held layers by 0.07 eV (3.3%), where the percentages are of those energies' mean size.", "method": "Plane-wave PAW DFT in our DFT code. rev-vdW-DF2 made the structures and vibrations, from starts that learned potentials proposed, and r²SCAN+rVV10, optB88-vdW and RPBE are single points on those structures. optB88-vdW is close kin to rev-vdW-DF2, so their agreement shows little. RPBE has no dispersion, so it binds large fragments too weakly, to the slab and to each other. A star marks what is adsorbed. Energies are electronic, with no zero-point energy unless they say so. PET-MAD ran with D3 dispersion. The slab is Ru64, with its lowest 32 atoms held, in a cell of 1.02 nm² by 22.5 Å, with a dipole correction. Its k-mesh is 2×2 shifted for structures and 3×3 shifted for energies, which are extrapolated from a Gaussian smearing of 0.2 eV. Each energy had a search for lower electronic states. rev-vdW-DF2's also tested for a magnet, and the other methods have spin only where it found one. In a bond or a structure the slab's atoms are marked (s) and the layer's (l), and z is from the slab's highest atom under the layer alone. Atoms count as bonded within 1.22 times the sum of their covalent radii plus 0.1 Å, and hollows of different stacking aren't told apart. Wavenumbers are with the slab held still, so by the reduced mass the stretch of a bond to one of its atoms is too low, by up to about half where that atom is much the lighter. The layer is held still too, so the stretch of a heavy atom's bond to one of its light atoms can be several times too low. The layer's copies are spectators, and whatever the equation names is added to them. Every structure has that same count, which stay whole on the slab but are arranged anew, and its energy is taken against the layer alone, as its own search arranged it, which needn't be the lowest way. What is added can squeeze the spectators into the rest of a small cell, which can cost more than on a wide face at this coverage. Only a metal atom that is added, bare or in a complex, may bond to spectators, and not if one of its ligands is their like. Any other bond to one counts as another species, and so as another step. Whether such a layer would form, or last at a process's temperature, isn't tested here. Each reactant and product is at its lowest found, in a cell of its own with the whole layer. But Si2H6* was sought by landing the free molecule, so a lower form may lie behind a barrier. A path may pass through such a form, and the values still count from the given one.", "the_layer_alone_in_rev-vdW-DF2": {"copies_by_their_bonds": {"Cl to 3 Ru": 4, "Cl to 2 Ru": 2}}, "search": "The learned potential PET-MAD began 18 scans and 40 guesses with the bonds half made, tried tops in 48 further arrangements of the spectators, and refined the lowest. DFT tried 3 of its lowest paths, and a lower one may exist. Moves between sites, of the spectators too, are taken to be faster than the step.", "known_errors": ["Against 15 barriers of small molecules on Ru, Rh, Ir and NiAl, derived from measurements (three are those of functionals that match molecular beams, one of them RPBE), the mean absolute error was 0.41 eV (46% of the mean size) in rev-vdW-DF2, 0.50 (55%) in r²SCAN+rVV10, 0.35 (39%) in optB88-vdW and 0.16 (18%) in RPBE. On average rev-vdW-DF2 put the 7 from the gas 0.56 eV (77%) too low, the 5 splittings on the surface 0.29 eV (31%) too low and the 3 recombinations 0.28 eV (22%) too high. In rev-vdW-DF2, 29 differences between them of over 0.2 eV (0.87 on average) were 58% off, and 86% had the right sign. So rev-vdW-DF2 missed our pass mark (0.2 eV and 25%, with differences under 50% off and 85% right in sign). RPBE met it. Trends between faces are barely tested. No measured case had a halogen, a precursor or a large ligand, or was on Mo or a silicide.", "That check is of clean faces. Among spectators only two values were checked, water's binding among O on Ru and CO's barrier to burning among O on Rh (with 0.44 of a layer, against the measured 0.5), and the mean absolute error was 0.18 eV (20% of the mean size) in rev-vdW-DF2, 0.33 (37%) in r²SCAN+rVV10, 0.18 (21%) in optB88-vdW and 0.27 (30%) in RPBE. These are too few for a pass.", "A lower arrangement may exist. A fragment that is no step's reactant has seldom had such a start.", "Of 161 random states and tops on covered faces, a search twice as long from another seed found one lower by over 0.1 eV for 29 (18%), by 1.12 eV at most, and only a higher one for 25. It found one for 1 of the 2 that had none.", "In 14 random cases with no spin in the narrower cells, VASP's r²SCAN+rVV10 gave the saddles' heights over their two ends within 0.008 eV of this program's on average (1.0% of their mean size), and 0.04 eV at worst."], "outcome": "The top is a saddle that was converged on DFT's forces, with a negative curvature along its mode. DFT relaxations from its two sides gave the structures before and after it. Those could stop at 0.05 eV/Å, so either may be a shelf and no true minimum.", "top_above_the_reactants_eV": {"covered": {"rev-vdW-DF2": 0.42, "r²SCAN+rVV10": 0.45, "optB88-vdW": 0.43, "RPBE": 0.51, "range": "0.09 eV, 20% of their mean size (0.03 eV without RPBE)"}}, "top_above_the_free_molecule_eV": {"covered": {"rev-vdW-DF2": -2.35, "r²SCAN+rVV10": -2.7, "optB88-vdW": -2.11, "RPBE": -0.73, "range": "1.97 eV, 100% of their mean size (0.59 eV without RPBE)", "signs": "agree"}}, "top_above_the_products_eV": {"covered": {"rev-vdW-DF2": 1.27, "r²SCAN+rVV10": 1.43, "optB88-vdW": 1.25, "RPBE": 1.43, "range": "0.18 eV, 13% of their mean size (0.18 eV without RPBE)"}}, "entrance": "PET-MAD pressed the molecule through the layer onto the slab and lifted it off in several ways, and DFT relaxed only the highest point of the lowest one or two, with the height of its centre held and springs that keep its bonds from stretching far, which can raise it. A point whose layer then moved by over 0.8 Å is passed over, so the easiest way in may be lower. It lay 4.9 Å from the slab, and at -0.15 eV against the free molecule in rev-vdW-DF2. So no clear barrier over the gas was seen, but the potential may hide one further in.", "rates": {"about": "By transition-state theory, at kT/h over the highest in free energy of the top and the two sides, with no tunnelling, diffusion or count of equivalent paths. Where two fragments meet, a constant is per site, and is to be multiplied by both coverages. The adsorbate's atoms vibrate harmonically on a rigid slab, with imaginary modes and those under 50 cm⁻¹ raised to that, which understates the entropy of what is loosely bound. They leave out the layer's own vibrations and the entropy of its arrangements.", "°C": [200, 300, 400], "forward": {"rev-vdW-DF2_zero_point_change_to_the_top_eV": 0.0, "rev-vdW-DF2_prefactor_over_the_top_at_300_°C_per_s": "3.7e+12", "log10_rate_constant_per_s": {"rev-vdW-DF2": [8.1, 8.9, 9.4], "r²SCAN+rVV10": [7.8, 8.6, 9.2], "optB88-vdW": [8.0, 8.8, 9.4], "RPBE": [7.1, 8.1, 8.7], "range": [1.0, 0.8, 0.7], "range_without_RPBE": [0.3, 0.3, 0.2]}}, "backward": {"rev-vdW-DF2_zero_point_change_to_the_top_eV": 0.07, "rev-vdW-DF2_prefactor_over_the_top_at_300_°C_per_s": "3.9e+12", "log10_rate_constant_per_s": {"rev-vdW-DF2": [-1.7, 0.8, 2.5], "r²SCAN+rVV10": [-3.3, -0.6, 1.4], "optB88-vdW": [-1.4, 1.0, 2.7], "RPBE": [-3.3, -0.6, 1.4], "range": [1.9, 1.6, 1.3], "range_without_RPBE": [1.9, 1.6, 1.3]}}, "from_the_gas": {"about": "Of an ideal gas that is trapped at every collision, and then either leaves or takes this step, on 15 sites a nm². It assumes a free way to where the path begins, which may be a ready hole in the layer, so the real chance may be orders of magnitude lower.", "collisions_per_site_and_s_at_10_Pa": [10000.0, 9300.0, 8600.0], "log10_chance_per_collision_if_the_way_in_is_free": {"rev-vdW-DF2": [0.0, 0.0, 0.0], "r²SCAN+rVV10": [0.0, 0.0, 0.0], "optB88-vdW": [0.0, 0.0, 0.0], "RPBE": [0.0, -0.1, -0.4], "range": [0.0, 0.1, 0.4], "range_without_RPBE": [0.0, 0.0, 0.0]}}}, "in_rev-vdW-DF2": {"apart": {"Si2H6*": "Si to 2 Ru; H to 1 Ru (×3); Si to 3 Ru", "SiH3*": "Si to 3 Ru; H to 1 Ru (×2)"}, "along_the_path": {"before": {"eV_against_the_top_on_the_structures_mesh": -0.38, "parting_Si1–Si5_Å": 2.9, "bonded": "Si to 2 Ru; H to 1 Ru (×3); Si to 3 Ru"}, "top": {"eV_against_the_top_on_the_structures_mesh": 0.0, "parting_Si1–Si5_Å": 3.5, "bonded": "Si to 3 Ru (×2); H to 1 Ru (×3)"}, "after": {"eV_against_the_top_on_the_structures_mesh": -0.02, "parting_Si1–Si5_Å": 3.67, "bonded": "Si to 3 Ru (×2); H to 1 Ru (×3)"}}, "at_the_top": {"bonds_to_the_slab_Å": {"Si1–Ru(s)": [2.42, 2.54, 2.81], "H3–Ru(s)": [1.73], "Si5–Ru(s)": [2.34, 2.4, 2.44], "H7–Ru(s)": [1.74], "H8–Ru(s)": [1.72]}, "own_bonds_Å": {"Si1–H2": 1.5, "Si1–H3": 1.7, "Si1–H4": 1.5, "Si5–H6": 1.49, "Si5–H7": 1.69, "Si5–H8": 1.74}, "bader_charge_e": 0.45, "bader_charges_e": {"Si1": 1.85, "H2": -0.62, "H3": -0.41, "H4": -0.64, "Si5": 1.69, "H6": -0.6, "H7": -0.43, "H8": -0.39}, "work_function_eV": {"the_layer_alone": 5.26, "with_it": 5.29}, "wavenumbers_cm-1": "66i 182 199 227 296 351 412 428 501 517 556 579 607 673 974 1021 1103 1195 1577 1592 1652 2103 2115 2146", "to_the_nearest_spectators_Å": ["H7–Cl(l) 2.61", "Si1–Cl(l) 3.14", "H3–Cl(l) 3.14"], "structure_Å": "Si1 0.00 0.00 2.07; H2 -0.83 -0.91 2.92; H3 -1.16 1.18 1.66; H4 0.77 0.79 3.08; Si5 3.14 1.52 1.80; H6 3.09 1.44 3.29; H7 3.34 3.19 1.72; H8 4.76 0.90 1.69; Ru(s) -0.91 0.84 -0.02; Ru(s) 0.48 -1.55 0.12; Ru(s) 1.78 0.78 0.04; Ru(s) 4.55 0.80 -0.01; Ru(s) 3.17 3.16 -0.01; Cl(l) 3.15 5.78 2.05; Cl(l) 1.11 -2.93 2.07; Cl(l) -3.69 3.00 2.05"}}, "doubts": ["Some of these results are doubtful; see the notes after them."], "notes_on_the_results": {"doubts": ["On PET-MAD 21 of 56 starts of Si2H6* broke up, so it may split where it reaches the slab, as most of those starts put it in a ready hole in the layer. Its state is only the lowest that stayed whole.", "In rev-vdW-DF2 the minimum just after the top is shallow, and lies about 1.25 eV above the products' own states. The way on from there wasn't followed, so the barrier may be too low."]}, "run_times": ["a search for a fragment's layers with the learned potential PET-MAD (77 atoms): 969 s on 16 vCPUs (AMD EPYC).", "anneals by molecular dynamics, and relaxations with a learned potential, and not DFT (70 atoms): 92 s on one shared H100.", "relaxations with a learned potential, and not DFT (70 atoms): 1 s on one shared H100.", "rev-vdW-DF2 relaxation of a slab in our DFT code, 4 runs (70 atoms): 33 to 39 s each on 16 vCPUs (AMD EPYC).", "rev-vdW-DF2 single point on a slab in our DFT code, with a search for lower electronic states, 3 runs (70 to 78 atoms): 41 to 539 s each on 16 vCPUs (AMD EPYC, Intel Xeon).", "a search for a fragment's poses with the learned potential PET-MAD (72 atoms): 152 s on 16 vCPUs (AMD EPYC).", "a search for a fragment's poses among spectators with the learned potential PET-MAD (78 atoms): 370 s on 16 vCPUs (AMD EPYC).", "a search for a step's saddles with the learned potential PET-MAD (78 atoms): 841 s on 16 vCPUs (Intel Xeon).", "rev-vdW-DF2 search for a saddle and its ends in our DFT code, with the learned potential PET-MAD choosing the steps (78 atoms): 771 s on 16 vCPUs (AMD EPYC).", "r²SCAN+rVV10 single point on a slab in our DFT code, with a search for lower electronic states, 2 runs (70 to 78 atoms): 149 to 159 s each on 16 vCPUs (AMD EPYC, Intel Xeon).", "optB88-vdW single point on a slab in our DFT code, with a search for lower electronic states, 2 runs (70 to 78 atoms): 43 to 108 s each on 16 vCPUs (AMD EPYC, Intel Xeon).", "RPBE single point on a slab in our DFT code, with a search for lower electronic states, 2 runs (70 to 78 atoms): 26 to 35 s each on 16 vCPUs (AMD EPYC).", "rev-vdW-DF2 force constants of an adsorbate by finite differences in our DFT code, 2 runs (78 atoms): 387 to 478 s each on 16 vCPUs (AMD EPYC, Intel Xeon)."]}